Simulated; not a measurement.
{"formula": "C7H16AgB11N4", "space_group": "P-1", "property": "effective masses", "method": {"name": "r²SCAN+rVV10 without spin–orbit coupling or phonons, as the bare bands' conductivity masses, averaged over each edge's carriers at 300 K", "program": "The DFT code and BoltzTraP2 26.3.1"}, "notes": ["A carrier's mass is the harmonic mean over directions.", "The distance to the next band is the least at one k-point, among the states within 0.1 eV of the edge.", "A density-of-states mass gives the effective density of states at 300 K, and can lie under the conductivity mass where a band isn't parabolic.", "Values are capped at 50 mₑ. A heavier mass is only rough, and the interpolation's noise can make it far too light.", "Coordinates of k are in the reciprocal axes of the conventional cell.", "The remaining notes are on the crystal's structure and ground state.", "In a crystal of molecules, the gap in r²SCAN+rVV10 was typically 35 to 45% narrower than by G₀W₀ in our tests."], "caution": "Some of these results are doubtful; see the notes after them.", "structure": {"cell": {"a": 9.62, "b": 9.866, "c": 10.141, "alpha": 74.55, "beta": 64.91, "gamma": 62.69}, "sites": [["Ag", "2i", 0.2176, 0.3402, 0.2881], ["B", "2i", 0.007, 0.2018, 0.1704], ["B", "2i", 0.0489, 0.8129, 0.6359], ["B", "2i", 0.0817, 0.6315, 0.7383], ["B", "2i", 0.0939, 0.9216, 0.7151], ["B", "2i", 0.1448, 0.6274, 0.8813], ["B", "2i", 0.1533, 0.808, 0.8662], ["B", "2i", 0.2359, 0.6521, 0.5693], ["B", "2i", 0.2437, 0.8311, 0.5549], ["B", "2i", 0.2947, 0.5382, 0.7198], ["B", "2i", 0.3077, 0.8279, 0.6963], ["B", "2i", 0.3388, 0.6465, 0.7987], ["C", "2i", 0.1858, 0.207, 0.783], ["C", "2i", 0.2037, 0.2467, 0.6296], ["C", "2i", 0.2459, 0.6873, 0.1966], ["C", "2i", 0.3327, 0.7874, 0.1605], ["C", "2i", 0.3467, 0.124, 0.8025], ["C", "2i", 0.3778, 0.6674, 0.6159], ["C", "2i", 0.485, 0.7446, 0.0335], ["N", "2i", 0.1761, 0.608, 0.2301], ["N", "2i", 0.2156, 0.2788, 0.5089], ["N", "2i", 0.3962, 0.2866, 0.0685], ["N", "2i", 0.4732, 0.0586, 0.8194], ["H", "2i", -0.0075, 0.4454, 0.2472], ["H", "2i", 0.0254, 0.0577, 0.7099], ["H", "2i", 0.0512, 0.1292, 0.4232], ["H", "2i", 0.1139, 0.5519, 0.9943], ["H", "2i", 0.1267, 0.8649, 0.9695], ["H", "2i", 0.1119, 0.1367, 0.8325], ["H", "2i", 0.1153, 0.3118, 0.8399], ["H", "2i", 0.1503, 0.154, 0.092], ["H", "2i", 0.2808, 0.593, 0.4625], ["H", "2i", 0.2502, 0.9066, 0.1406], ["H", "2i", 0.2954, 0.893, 0.4388], ["H", "2i", 0.3792, 0.4049, 0.7108], ["H", "2i", 0.3622, 0.784, 0.2549], ["H", "2i", 0.4014, 0.8861, 0.6715], ["H", "2i", 0.4526, 0.5849, 0.8416], ["H", "2i", 0.5071, 0.6233, 0.5446]], "relaxed_in": "r²SCAN+rVV10", "starting_structure": "a measured one from the Crystallography Open Database"}, "values": {"electron_mass_mₑ": 8.1, "electron_masses_by_direction_mₑ": {"at 2° from [10−1]": 3.8, "at 8° from [101]": 12, "at 6° from the normal to the ac plane": "over 50"}, "electron_density_of_states_mass_mₑ": 6.5, "effective_density_of_conduction_states_at_300_K_per_cm3": 4.2e+20, "conduction_bottom_at": "zone-boundary point k = (0, 0, 0.5)", "distance_to_the_next_conduction_band_eV": 0.17, "hole_mass_mₑ": 32, "hole_masses_by_direction_mₑ": {"at 17° from a": 14, "at 9° from c": 48, "at 3° from the normal to the ac plane": "over 50"}, "hole_density_of_states_mass_mₑ": 15, "effective_density_of_valence_states_at_300_K_per_cm3": 1.5e+21, "valence_top_at": "zone-boundary point k = (0.5, 0, 0.5)", "distance_to_the_next_valence_band_eV": 0.0}, "ground_state": {"method": "r²SCAN+rVV10", "program": "dft", "energy_above_hull_meV_per_atom": 442, "magnetic_order": "none"}, "notes_on_the_results": {"notes": ["Electrons, whose edge lies at the zone-boundary point k = (0, 0, 0.5): 3.75 mₑ at 2° from [10−1], 11.6 at 8° from [101] and 57 at 6° from the normal to the ac plane, with a harmonic mean of 8.10. Their density-of-states mass, with all bands and valleys, is 6.55 mₑ. At the edge's own wavevector, the next band lies 0.26 eV higher. Among the states within 0.1 eV of the edge, that vertical distance falls to about 0.17 eV.", "Holes, whose edge lies at the zone-boundary point k = (0.5, 0, 0.5): 14.4 mₑ at 17° from a, 47.6 at 9° from c and 330 at 3° from the normal to the ac plane, with a harmonic mean of 32.0. Their density-of-states mass, with all bands and valleys, is 15.1 mₑ. At the edge's own wavevector, the next band lies 0.05 eV lower. Among the states within 0.1 eV of the edge, that vertical distance falls to zero.", "HSE06 puts the valence top at zone-boundary point k = (0.5, 0.5, 0), so the holes' masses may differ from these.", "The remaining notes are on the crystal's structure and ground state.", "Its volume ends 6% smaller than in the measured structure from which it began. The calculation leaves out thermal and zero-point expansion."], "on_the_method": {"known_error": "We have no test on crystals of molecules or on bands as narrow as its electrons' and holes', whose masses depend strongly on the functional, and whose real carriers often hop as small polarons."}}, "run_times": {"this_property": ["r²SCAN+rVV10 single point with band energies, 5 runs (78 atoms, 3×3×3 k-mesh): from 40 s (bands at 1 k-point) to 3.8 min (bands at 320 k-points) on 16 vCPUs (Intel Xeon), summing to 11 min.", "BoltzTraP2, band interpolation and Boltzmann transport (78 atoms, 7 bands, 290 irreducible k-points): 3 s on 4 vCPUs (AMD EPYC).", "Together these used 2.9 vCPU-hours."]}}